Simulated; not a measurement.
{"formula": "PtTe2", "space_group": "Cmcm", "property": "band gap", "method": {"name": "HSE06, without phonons or spin–orbit coupling, but for the values that name the coupling", "program": "dft", "known_error": "In our tests HSE06 closed several narrow gaps, of up to 0.3 eV, and an optical one of 0.75 eV. A zero can also be false where the real crystal has a lower symmetry."}, "notes": ["The calculation keeps the crystal's symmetry, so it could miss a gap that needs orbitals or charges to order, or atoms to pair."], "structure": {"cell": {"a": 3.993, "b": 12.808, "c": 5.81}, "sites": [["Pt", "4c", 0, 0.1675, 0.25], ["Te", "4c", 0, 0.531, 0.25], ["Te", "4c", 0, 0.8049, 0.25]], "relaxed_in": "r²SCAN+rVV10", "starting_structure": "a calculated one from the Alexandria database"}, "values": {"band_gap_eV": 0.0, "band_gap_with_spin_orbit_eV": 0.0}, "measured": ["Measured on PtTe2 (1T monolayer, P-3m1): band gap 0.51 eV (monolayer, film, scanning tunneling spectroscopy).", "Measured on PtTe2 (layered 1T, P-3m1): band gap 0.5 eV (monolayer, scanning tunneling spectroscopy)."], "ground_state": {"method": "r²SCAN+rVV10", "program": "dft", "energy_above_hull_meV_per_atom": 69, "band_gap_eV": 0.0, "band_gap_with_spin_orbit_eV": 0.0, "magnetic_order": "none"}, "notes_on_the_results": {"notes": ["When HSE06 is made self-consistent with spin–orbit coupling, there is still no gap.", "The remaining notes are on the crystal's structure and ground state.", "The crystal lies 69 meV per atom above another structure of this formula, a measured one (COD 1537197) in space group P-3m1."]}, "run_times": {"this_property": ["HSE06 single point with band energies (6 atoms, 135 k-points, bands at 9 k-points): 21 s on 16 vCPUs (AMD EPYC).", "HSE06 single point (6 atoms, 135 k-points): 14 s on 16 vCPUs (AMD EPYC).", "r²SCAN+SOC single point with band energies (6 atoms, 200 k-points, with a search for the band edges over many further k-points): 12 s on 16 vCPUs (AMD EPYC).", "HSE06+SOC single point with band energies (6 atoms, 135 k-points, bands at 3 k-points): 2.7 min on 16 vCPUs (Intel Xeon).", "r²SCAN single point, 2 runs (6 atoms): 5 s (72 k-points) and 16 s (648 k-points) on 4 vCPUs (AMD EPYC).", "r²SCAN single point with band energies (6 atoms, 320 k-points, bands at 256 k-points): 11 s on 16 vCPUs (Intel Xeon).", "Together these used 61 vCPU-minutes."]}}